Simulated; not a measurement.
{"formula": "CaTiSiO5", "space_group": "C2/c", "property": "band gap", "method": {"name": "HSE06, without phonons or spin–orbit coupling, but for the values that name the coupling", "program": "dft"}, "notes": ["HSE06's band edges were sought on its k-mesh, at points where the ground state's bands lie at or near their edges, and where its own levels pointed to a narrower gap. So a place that symmetry doesn't fix is usually taken from those bands, and is only rough.", "Coordinates of k are in the reciprocal axes of the conventional cell.", "The remaining notes are on the crystal's structure and ground state.", "A measured crystal that otherwise matches it is reported with a distortion to a lower symmetry, which the calculated one lacks."], "structure": {"cell": {"a": 6.574, "b": 8.698, "c": 7.038, "beta": 113.81}, "sites": [["Ca", "4e", 0, 0.3296, 0.25], ["Ti", "4a", 0, 0, 0], ["Si", "4e", 0, 0.681, 0.25], ["O", "4e", 0, 0.0702, 0.25], ["O", "8f", 0.1013, 0.2125, 0.6169], ["O", "8f", 0.1853, 0.4352, 0.9102]], "relaxed_in": "r²SCAN", "starting_structure": "a measured one from the Crystallography Open Database"}, "values": {"band_gap_eV": 4.69, "gap_type": "indirect", "valence_top_at": "near k = (0.38, 0, −0.23)", "conduction_bottom_at": "Γ", "least_direct_gap_eV": 4.78, "least_direct_gap_at": "near k = (0, 0.23, 0)", "band_gap_with_spin_orbit_eV": 4.69}, "ground_state": {"method": "r²SCAN", "program": "dft", "energy_above_hull_meV_per_atom": 0, "band_gap_eV": 3.47, "magnetic_order": "none"}, "notes_on_the_results": {"notes": ["Spin–orbit coupling doesn't change the gap in r²SCAN on this structure, and so is taken not to change HSE06's.", "The remaining notes are on the crystal's structure and ground state.", "The crystal's relaxation began in space group P2_1/c with 32 atoms in the primitive cell, and ended within 0.03 Å of the higher symmetry of space group C2/c."], "on_the_method": {"known_error": "In our tests on 35 oxides of early transition metals to which it gave over 4 eV, HSE06's gap was always wider than the measured one, mostly an edge of absorption, by 1.0 eV on average."}}, "run_times": {"this_property": ["HSE06 single point with band energies (16 atoms, 30 k-points, bands at 8 k-points): 20 s on 16 vCPUs (AMD EPYC).", "r²SCAN+SOC single point with band energies (16 atoms, 48 k-points, with a search for the band edges over many further k-points): 12 s on 16 vCPUs (AMD EPYC).", "Together these used 8.5 vCPU-minutes.", "Of these, the runs added for a study of the band edges with spin–orbit coupling (methods run: r²SCAN+SOC) used 3.2 vCPU-minutes.", "A calculation may also rest on runs that weren't added for it."]}}